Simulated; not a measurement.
{"formula": "Ba2ZnTeO6", "space_group": "R-3m", "property": "effective masses", "method": {"name": "r²SCAN without spin–orbit coupling or phonons, as the bare bands' conductivity masses, averaged over each edge's carriers at 300 K", "program": "The DFT code and BoltzTraP2 26.3.1", "known_error": "In our tests against HSE06 with spin–orbit coupling, r²SCAN's mean masses were 8% off for the electrons of 12 semiconductors and 13% off for the holes of nine, which were mostly too light."}, "notes": ["A carrier's mass is the harmonic mean over directions.", "The distance to the next band is the least at one k-point, among the states within 0.1 eV of the edge.", "Coordinates of k are in the reciprocal axes of the conventional cell.", "The remaining notes are on the crystal's structure and ground state.", "The gap in r²SCAN is typically 20 to 30% too narrow, by our tests."], "values": {"electron_mass_mₑ": 0.4, "electron_masses_by_direction_mₑ": {"in the ab plane": 0.34, "along c": 0.62}, "electron_density_of_states_mass_mₑ": 0.4, "effective_density_of_conduction_states_at_300_K_per_cm3": 6.4e+18, "conduction_bottom_at": "Γ", "distance_to_the_next_conduction_band_eV": 1.72, "hole_mass_mₑ": 2.3, "hole_masses_by_direction_mₑ": {"in the ab plane": 2.1, "along c": 3.0}, "hole_density_of_states_mass_mₑ": 7.2, "effective_density_of_valence_states_at_300_K_per_cm3": 4.8e+20, "valence_top_at": "zone-boundary point k = (0, 0.5, 1)", "distance_to_the_next_valence_band_eV": 0.0}, "structure": {"cell": {"a": 5.835, "c": 28.715}, "sites": [["Ba", "6c", 0, 0, 0.1276], ["Ba", "6c", 0, 0, 0.2812], ["Zn", "6c", 0, 0, 0.4032], ["Te", "3a", 0, 0, 0], ["Te", "3b", 0, 0, 0.5], ["O", "18h", 0.1531, 0.8469, 0.4598], ["O", "18h", 0.1553, 0.8447, 0.0391]], "relaxed_in": "r²SCAN", "starting_structure": "a calculated one from the Materials Cloud three-dimensional crystals database, as copied in the data set Massive Atomic Diversity"}, "ground_state": {"method": "r²SCAN", "program": "dft", "energy_above_hull_meV_per_atom": 0, "magnetic_order": "none"}, "run_times": {"this_property": ["r²SCAN single point with band energies, 2 runs (20 atoms, 32 k-points): 11 s (bands at 16 k-points) and 17 s (bands at 28 k-points) on 4 vCPUs (AMD EPYC).", "r²SCAN single point with band energies, 4 runs (20 atoms, 32 k-points): from 13 s (bands at 176 k-points) to 27 s (bands at 320 k-points) on 16 vCPUs (AMD EPYC), summing to 70 s.", "BoltzTraP2, band interpolation and Boltzmann transport (20 atoms, 7 bands, 439 irreducible k-points): 15 s on 4 vCPUs (AMD EPYC).", "Together these used 22 vCPU-minutes."]}}